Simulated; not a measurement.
{"formula": "CsAg2AuBr8", "space_group": "P-1", "property": "Mössbauer parameters", "of": {"nucleus": "197Au"}, "method": {"name": "r²SCAN+rVV10", "program": "dft", "known_error": "Those of linear gold(I) were 11 to 38% too small, and those of square-planar gold(III) up to 1.9 mm/s off, most of all where the measured one is near zero."}, "notes": ["Spin–orbit coupling is left out, which can move the gradients at and beside Au. In our tests it moved some heavy elements' by next to nothing, and Bi's in Bi₂Se₃ by over half.", "The remaining notes are on the crystal's structure and ground state.", "r²SCAN+rVV10 puts Cu's and Ag's filled d levels too high, so such a compound's gap is typically 1 to 2 eV too narrow, and can close."], "caution": "The crystal's structure or ground state is in some doubt; see the notes after the results.", "structure": {"cell": {"a": 6.691, "b": 7.644, "c": 7.869, "alpha": 91.92, "beta": 74.13, "gamma": 77.82}, "sites": [["Cs", "1a", 0, 0, 0], ["Ag", "2i", 0.4642, 0.5376, 0.2313], ["Au", "1g", 0, 0.5, 0.5], ["Br", "2i", 0.139, 0.4529, 0.7598], ["Br", "2i", 0.1377, 0.7724, 0.4509], ["Br", "2i", 0.4405, 0.2511, 0.0508], ["Br", "2i", 0.4788, 0.0693, 0.3683]], "relaxed_in": "r²SCAN+rVV10", "starting_structure": "a calculated one from the Alexandria database"}, "values": {"sites": {"Au": {"isomer_shift_mm_per_s": null, "quadrupole_splitting_mm_per_s": 0.55, "Vzz_1e21_V_per_m2": 4.76, "asymmetry": 0.77, "Vzz_axis": "at 89° to its shortest bond (to Br)"}}}, "ground_state": {"method": "r²SCAN+rVV10", "program": "dft", "energy_above_hull_meV_per_atom": 55, "magnetic_order": "none"}, "notes_on_the_results": {"notes": ["The parameters are for atoms at rest. Velocities are for the γ ray of 77.3 keV. The splitting has the sign of eQVzz, for the ground level's tabulated quadrupole moment Q of +547 mb (Stone, IAEA, INDC(NDS)-0833, 2021).", "At Au the isomer shift comes out as +0.43 mm/s.", "By Löwdin's projections in the DFT code, Au's d orbitals hold 9.39 electrons, and dxy + dx²−y² − (dxz + dyz)/2 − dz² is −0.45, with z along the axis of Vzz. These counts move charge from anions to cations, so they compare only between sites with like neighbours, and to about 0.03 electron. A positive imbalance makes Vzz more positive, but uneven p orbitals, which aren't counted, often outweigh it.", "The isomer shift is against a source in Pt, from the density at the nucleus by a straight line that is fitted to the measured shifts of 12 sites. It misses those by nearly a fifth of their range, so the shift isn't given as a value.", "The remaining notes are on the crystal's structure and ground state.", "The crystal's relaxation moved far from the starting structure."]}, "run_times": {"this_property": ["r²SCAN+rVV10 single point with electric field gradients (12 atoms, 120 k-points): 75 s on 4 vCPUs (Intel Xeon).", "r²SCAN+rVV10 single point (12 atoms, 120 k-points): 25 s on 16 vCPUs (Intel Xeon).", "Together these used 12 vCPU-minutes."]}}